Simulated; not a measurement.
{"formula": "UV3O10", "space_group": "P-1", "property": "orbital make-up of the electronic states", "method": {"name": "r²SCAN+U (U = 1 eV on uranium and 1 eV on V), with Löwdin's projections of the states", "program": "dft", "known_error": "We haven't tested it with a U on an f shell, and without a U another choice of orbitals often changes a share by 10 to 60% of itself, and typically moves a centre by 0.1 eV, or by 0.3 for an early metal's d and 0.7 for a metal's p."}, "notes": ["The DFT code projects the states on free atoms' orbitals, made orthogonal by Löwdin's method, and our own script averages over energy, so counts and shares are approximate.", "A shell's centre is the mean energy of the middle 80% of its filled states, over all its element's atoms, and its marks are the means around their 10% and 90% points. Its count includes its share of the bonds, so a formally empty shell has one too.", "What a shell has below the lowest energy that is counted, as in the 2s bands of N, O and F, is left out, so its count can be short.", "Energies are from the valence-band top, and states are counted down to −12 eV. A shell may have gaps between its marks, so its centre is a mean and needn't be a level. Weight in a distant band can pull a mark far out, and the centre too.", "The U lowers the filled states of the shell that it acts on and raises the empty ones, so these figures depend on its size.", "In reality the 5f states of U are much changed by spin–orbit coupling and by correlation, which are left out, so their figures are only a rough guide.", "The shares of the highest filled and the lowest empty state are means over any states that are degenerate with them. Those within 0.3 eV can differ, since a flatter band nearby can outweigh that state.", "The rest of the states lies in shells that aren't named, such as most elements' outer s, or in no orbital, as between the atoms. Most metals' empty p shells aren't projected on, so their neighbours' counts and shares take in part of that weight.", "The d shell of U is wide enough to take in part of the neighbours' states, so its weight in the filled states can be too high.", "The remaining notes are on the crystal's structure and ground state.", "r²SCAN+U can choose the wrong magnetic order, or give one to a crystal that really has none.", "A U can give moments to a compound with one d electron that really has none, as it does the metal SrVO₃, and VO₂, whose ions really pair.", "With a U, an order of the d orbitals can distort a crystal far more than it really does."], "caution": "The crystal's structure or ground state is in some doubt; see the notes after the results.", "structure": {"cell": {"a": 6.908, "b": 6.949, "c": 8.864, "alpha": 67.01, "beta": 79.17, "gamma": 60.44}, "sites": [["U", "2i", 0.2491, 0.3811, 0.2495], ["V", "2i", 0.2419, 0.1099, 0.8069], ["V", "2i", 0.2531, 0.6631, 0.6957], ["V", "2i", 0.2537, 0.8789, 0.2571], ["O", "2i", 0.0368, 0.1905, 0.2484], ["O", "2i", 0.0436, 0.7959, 0.2387], ["O", "2i", 0.1728, 0.4071, 0.755], ["O", "2i", 0.2413, 0.7628, 0.4929], ["O", "2i", 0.242, 0.2756, 0.4668], ["O", "2i", 0.2568, 0.9974, 0.0057], ["O", "2i", 0.2576, 0.4854, 0.0326], ["O", "2i", 0.3311, 0.8405, 0.7431], ["O", "2i", 0.4558, 0.9708, 0.2484], ["O", "2i", 0.4622, 0.5676, 0.2594]], "relaxed_in": "r²SCAN+U (U = 1 eV on uranium and 1 eV on V)", "starting_structure": "a calculated one from the Materials Project"}, "values": {"filled_shells": {"U 6d": {"electrons_per_atom": 1.6, "centre_eV": -4.42, "lower_mark_eV": -5.9, "upper_mark_eV": -2.9}, "U 5f": {"electrons_per_atom": 2.6, "centre_eV": -2.87, "lower_mark_eV": -4.2, "upper_mark_eV": -1.6}, "V 3d": {"electrons_per_atom": 2.8, "centre_eV": -4.59, "lower_mark_eV": -6.1, "upper_mark_eV": -1.5}, "O 2p": {"electrons_per_atom": 4.6, "centre_eV": -3.74, "lower_mark_eV": -5.9, "upper_mark_eV": -1.9}}, "shares_within_0.3_eV_of_the_valence_band_top_percent": {"V 3d": 66, "O 2p": 30, "U 5f": 2, "the rest": 2}, "shares_within_0.3_eV_of_the_conduction_band_bottom_percent": {"V 3d": 78, "O 2p": 15, "U 5f": 4, "U 6d": 1, "the rest": 2}, "shares_of_the_highest_filled_state_percent": {"V 3d": 65, "O 2p": 32, "U 5f": 2, "the rest": 1}, "shares_of_the_lowest_empty_state_percent": {"V 3d": 79, "O 2p": 15, "U 5f": 3, "the rest": 2}}, "ground_state": {"method": "r²SCAN+U", "program": "dft", "energy_above_hull_meV_per_atom": 0, "magnetic_order": "antiferromagnetic"}, "notes_on_the_results": {"notes": ["The remaining notes are on the crystal's structure and ground state.", "The crystal's relaxation began in space group Fddd with 28 atoms in the primitive cell, and didn't keep that symmetry.", "The electrons with a U may settle in several states, and this is the lowest that a search found in this cell."]}, "run_times": {"this_property": ["r²SCAN+U single point with density of states (56 atoms, 60 k-points, 280-point k-mesh for the density of states, spin-polarised): 16 min on 16 vCPUs (AMD EPYC)."]}}